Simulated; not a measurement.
{"formula": "RbTiO(PO4)", "space_group": "Pna2_1", "property": "point defect", "of": {"defect": "Ta on Ti's site", "site": ["Ti", "4a", 0.1287, 0.4986, 0.5675]}, "method": {"name": "HSE06 supercell at one k-point, with the atoms held where r²SCAN left them after a search in PBEsol, and corrected for its size", "program": "VASP 6.6.1, with our DFT code for the band gap and the permittivities, and pydefect 0.10.1 for the correction"}, "notes": ["Charges from +1 to −1 were calculated, in a supercell of 128 atoms whose images lie 12.4 Å apart. There, at one mean-value k-point, away from Γ, VASP relaxed eleven defect structures with PBEsol, and then, with r²SCAN, the best at each charge that the defect held. A relaxation stops, often at its first step in the second functional, once it is predicted to gain under 4 meV more in the first or 8 meV in the second, and that gain is counted. One that runs out of steps may have up to 50 meV left. The size correction (after Kumagai and Oba) uses a static permittivity of 13 to 28 by axis. Of two sites it is on the one that is lowest at a charge of +1, by 0.11 eV in PBEsol. Its other charges were started only there, and on another site its levels may differ.", "Only the nearest neighbours are listed, so longer bonds may be left out.", "In such a compound of Ti, HSE06's gap may be too wide as well as too narrow, and the levels' depths err with it.", "The remaining notes are on the crystal's structure and ground state.", "In a wide-gap oxide of Ti, V, Nb, Ta, Mo or W, the gap in r²SCAN is typically 0 to 15% below the measured edge of absorption, by our tests."], "caution": "Some of these results are doubtful; see the notes after them.", "structure": {"cell": {"a": 12.981, "b": 6.525, "c": 10.551}, "sites": [["Rb", "4a", 0.1064, 0.1912, 0], ["Rb", "4a", 0.1165, 0.7828, 0.2487], ["Ti", "4a", 0.1287, 0.4986, 0.5675], ["Ti", "4a", 0.2466, 0.7622, 0.817], ["P", "4a", 0.0004, 0.3351, 0.3123], ["P", "4a", 0.1799, 0.0029, 0.5602], ["O", "4a", 0.0138, 0.4804, 0.4244], ["O", "4a", 0.0139, 0.5388, 0.6894], ["O", "4a", 0.095, 0.8035, 0.8337], ["O", "4a", 0.0978, 0.203, 0.292], ["O", "4a", 0.1133, 0.1922, 0.5887], ["O", "4a", 0.1141, 0.8136, 0.5301], ["O", "4a", 0.2208, 0.4589, 0.4306], ["O", "4a", 0.2227, 0.5511, 0.6837], ["O", "4a", 0.249, 0.4596, 0.1742], ["O", "4a", 0.2488, 0.5438, 0.9449]], "relaxed_in": "r²SCAN", "starting_structure": "a measured one from the Crystallography Open Database"}, "values": {"host_band_gap_eV": 4.79, "stable_charges": [1, 0], "further_charges_may_be_stable": true, "transition_levels": [{"charges": "+1/0", "above_valence_band_eV": 3.82, "below_conduction_band_eV": 0.97}]}, "ground_state": {"method": "r²SCAN", "program": "our DFT code", "energy_above_hull_meV_per_atom": 0, "magnetic_order": "none"}, "notes_on_the_results": {"notes": ["VASP then ran HSE06 on three of the defect's structures and on the perfect cell, with the atoms held. Those are the states that were stable in r²SCAN or might become so, with any other spin that lay lowest in PBEsol but that neither of the two could hold, and the hybrid hasn't tested any other charge. The valence-band top is the perfect cell's highest level, moved by r²SCAN's step from its k-point to the true top, and the gap of 4.8 eV is HSE06's by our DFT code.", "As the Fermi level rises through the gap, the defect's charge goes from +1 to 0. (+1/0) lies 3.82 eV above the valence-band top and 0.97 eV below the conduction-band bottom. No negative state was found to be stable in the gap (but no starting structure put a second electron into the first one's distortion).", "Counting from the valence-band top, the study from r²SCAN's energies, in the same gap, has (+1/0) at 3.63 eV. That study's energy at a charge of 0 isn't plain r²SCAN's, whose self-interaction tends to spread a carrier. The trapped electron's energy is taken from its orbital, as calculated in the same structure without that carrier.", "At a charge of +1, it has 6 O at 1.83 to 2.10 Å, where Ti had 6 O at 1.76 to 2.13 Å. At a charge of 0, with one unpaired electron and 93% of the atoms' spin on one Ti, it has 6 O at 1.85 to 2.11 Å, where Ti had 6 O at 1.76 to 2.13 Å.", "At a charge of 0, HSE06 leaves a force of 0.8 eV/Å, net of any in the perfect cell, on an atom, so that state might gain up to some tenths of an eV by relaxing. With self-interaction taken out, the study in r²SCAN traps an electron 1.16 eV from the conduction-band bottom, at a charge of 0. Methods can differ by half an eV or more on such a carrier, even on one structure.", "Where Ta has a partly filled d or f shell, its levels are less sure, since its structures and spins come from semilocal functionals, and a hybrid too can misplace such a shell. At a charge of −1 the extra electrons spread widely from each of the search's usual starting structures that settled in PBEsol, whose conduction band lies too low. A DX centre isn't ruled out."], "on_the_method": {"known_error": "Twenty donors' levels were 0.13 eV from measured ones on average, but the eight deeper than 0.1 eV were 0.3 off and the worst 1.2."}}, "run_times": {"this_property": ["Our DFT code, r²SCAN single point (64 atoms, 12 k-points): 22 s on 4 vCPUs (AMD EPYC).", "Our DFT code, HSE06 single point (64 atoms, 8 k-points): 4.4 min on 32 vCPUs (Intel Xeon).", "Our DFT code, r²SCAN single point with band energies (64 atoms, 45 k-points, bands at 4 k-points): 23 s on 16 vCPUs (AMD EPYC).", "Our DFT code, r²SCAN DFPT Γ-point phonons, permittivity and Born charges with their ground state (64 atoms, 12 k-points, further k-points of its own for the field's response): 13 min on 16 vCPUs (Intel Xeon).", "pydefect, finite-size charge corrections, 17 runs: 2 to 5 s each on 4 vCPUs, summing to 47 s.", "Its runs, timed or not, include those on the perfect crystal, and the semilocal search for the defect's structures."]}}